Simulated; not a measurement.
{"formula": "Sc2Co", "space_group": "C2/m", "property": "plasma frequency and Fermi velocity", "method": {"name": "r²SCAN", "program": "The DFT code and BoltzTraP2 26.3.1", "known_error": "In our tests on 28 metals, its plasma frequencies missed the measured ones by 13% in the median and were mostly too high, most of all in the magnets Fe and FeSn, at 1.7 and 2.6 times the measured."}, "notes": ["BoltzTraP2 interpolated the bands from 841 irreducible k-points. The sums over the Fermi surface are at 300 K, without spin–orbit coupling. The plasma frequency is Drude's, unscreened. All electrons are taken to have one mean free path λ, which isn't calculated. Correlations that make electrons heavier are left out.", "These are the figures of the magnetic order that is given, and can change much with that order.", "The remaining notes are on the crystal's structure and ground state.", "r²SCAN puts the magnetic metals Cr, Fe and Co too low in energy beside many of their compounds, so one that has been made can seem unstable, most of all where that element is among its competing phases.", "r²SCAN can give a metal moments that are too large, or that the real one lacks, and can choose the wrong order."], "structure": {"cell": {"a": 11.271, "b": 3.287, "c": 7.411, "beta": 122.74}, "sites": [["Sc", "4i", 0.0887, 0, 0.3937], ["Sc", "4i", 0.3365, 0, 0.929], ["Co", "4i", 0.3741, 0, 0.3061]], "relaxed_in": "r²SCAN", "starting_structure": "a calculated one from the Alexandria database"}, "values": {"plasma_frequency_eV": 1.78, "rms_fermi_velocity_1e5_m_per_s": 1.95, "resistivity_times_mean_free_path_1e-16_ohm_m2": 33.0, "lowest_plasma_frequency_eV": 1.61, "highest_plasma_frequency_eV": 1.95, "resistivity_times_mean_free_path_along_best_axis_1e-16_ohm_m2": 30.4, "resistivity_times_mean_free_path_along_worst_axis_1e-16_ohm_m2": 39.4}, "ground_state": {"method": "r²SCAN", "program": "dft", "energy_above_hull_meV_per_atom": 46, "magnetic_order": "antiferromagnetic"}, "notes_on_the_results": {"notes": ["The plasma frequency is 1.95 eV at 3° from the normal to the ab plane, 1.78 along b and 1.61 at 3° from a, with a root mean square of 1.78. On their own k-mesh, these sums have 0.62 states per eV and atom at the Fermi level.", "The resistivity times λ is 30.4 × 10⁻¹⁶ Ω m² along b, 30.6 at 7° from the normal to the ab plane and 39.4 at 7° from a, with a harmonic mean of 33.0."]}, "run_times": {"this_property": ["r²SCAN single point with band energies, 6 runs (12 atoms, 432 k-points, spin-polarised): from 32 s (bands at 112 k-points) to 56 s (bands at 320 k-points) on 16 vCPUs (AMD EPYC), summing to 4.4 min.", "BoltzTraP2, band interpolation and Boltzmann transport, 3 runs (12 atoms): from 4 s (16 bands, 112 irreducible k-points) to 7 s (18 bands, 841 irreducible k-points) on 4 vCPUs (Intel Xeon), summing to 15 s.", "Together these used 71 vCPU-minutes."]}}